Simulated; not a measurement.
{"formula": "Ti2MnCoIr2Ga2", "space_group": "P-4m2", "property": "optical response and colour of a metal", "method": {"name": "r²SCAN", "program": "dft", "known_error": "In our tests on 21 metals, its reflectance near 633 nm missed the measured one by 4 percentage points in the median, but by 19 to 28 in copper, TiN and AuAl₂, and in an earlier test by 38 in VN."}, "notes": ["The spectrum is that of independent particles, without local fields or spin–orbit coupling. The free electrons' damping isn't calculated, but taken as 0.1 eV. The transitions between bands are smeared by 0.1 eV, and their lifetimes, which would smooth peaks and dips, are left out.", "A reflectance is a flat surface's at normal incidence, and the colour is that of its mirror reflection in daylight. They and ε are means over polarisations. The film is free-standing and has that mean ε, and the sunlight is AM1.5G. The sphere is far smaller than the wavelength, and a value for a range is a mean over photon energy. The dip is the lowest clear local minimum from 390 to 750 nm, and its place is only rough.", "These are the figures of the magnetic order that is given, and can change much with that order. The plasma energy and colour can be far off if the moments are false.", "The lowest plasmon is taken as the first energy at which ε₁ rises through zero with an ε₂ under 2, or under 5 if that zero is sharp. The strongest peak of energy loss can lie far higher. Over 8 eV ε₁ often grazes zero, so the plasmon can be many eV wide, and another zero could have counted. Its energy hasn't been tested against measurement.", "The remaining notes are on the crystal's structure and ground state.", "r²SCAN puts the magnetic metals Cr, Fe and Co too low in energy beside many of their compounds, so one that has been made can seem unstable, most of all where that element is among its competing phases.", "r²SCAN can give a metal moments that are too large, or that the real one lacks, and can choose the wrong order."], "structure": {"cell": {"a": 4.247, "c": 6.192}, "sites": [["Ti", "2g", 0, 0.5, 0.2595], ["Mn", "1a", 0, 0, 0], ["Co", "1c", 0.5, 0.5, 0.5], ["Ir", "1b", 0.5, 0.5, 0], ["Ir", "1d", 0, 0, 0.5], ["Ga", "2g", 0, 0.5, 0.7428]], "relaxed_in": "r²SCAN", "starting_structure": "a calculated one from the Open Quantum Materials Database"}, "values": {"unscreened_plasma_energy_of_free_electrons_eV": 2.55, "least_unscreened_plasma_energy_over_polarisations_eV": 2.49, "polarisation_of_plasmon_and_onset": "none, as they are those of the mean ε", "lowest_plasmon_eV": 16.46, "interband_onset_eV": null, "reflectance_percent": {"450 nm": 50, "550 nm": 46, "633 nm": 44, "650 nm": 45}, "permittivity_at_633_nm": {"ε1": 12, "ε2": 15}, "dip_in_reflectance": {"wavelength_nm": 620, "reflectance_percent": 44}, "interband_ε2": {"0.5 eV": 34, "0.75 eV": 33, "1 eV": 23, "1.25 eV": 17, "1.5 eV": 19, "2 eV": 15, "3 eV": 25, "5 eV": 13}, "colour_CIELAB": {"L*": 73, "a*": 0, "b*": -4, "C*": 4}, "sunlight_absorbed_by_an_opaque_piece_percent": 51, "daylight_through_a_10_nm_film_percent": 24, "width_of_hyperbolic_range_eV": 0.0, "absorption_of_a_small_sphere_in_water_um2_per_um3": {"400 to 700 nm": 7.9, "700 to 1350 nm": 4.6}, "mean_interband_ε2_from_800_to_2500_nm": 25}, "ground_state": {"method": "r²SCAN", "program": "dft", "energy_above_hull_meV_per_atom": 17, "magnetic_order": "ferrimagnetic"}, "notes_on_the_results": {"notes": ["The free electrons' plasma energy is 2.55 eV (2.5 across c and 2.7 along c). The mean ε₁ first rises through zero at 0.38 eV, but with an ε₂ of 41 that is too damped to count as a plasmon. The lowest zero that is sharp, or has little loss, is the plasmon at 16.46 eV.", "Up to 8 eV, the mean ε₂ of the transitions between bands has a local peak of 25 at 3.0 eV. It is already over 1 at 0.3 eV, the lowest energy that is looked at, so no onset is given. A clear window, in which it stays under 1 just above the plasmon, is looked for only where the plasmon lies under 5 eV.", "At 633 nm, depending on the polarisation, it reflects 45% across c and 42% along c, a contrast of 3 points.", "The absorption of a small sphere of it in water has no strong, clear peak between 0.5 and 5 eV, but rises to 40 μm² per μm³ by 5 eV. The sphere's plasmon needs ε₁ near −3.5 and a small ε₂.", "From 4.35 eV to 4.48 eV, ε₁ is negative for one polarisation and positive for another, and that is the widest of several such stretches. But to count as hyperbolic it has to be larger in size than ε₂ in both, and no such range is 0.05 eV wide. Within that stretch it comes nearest at 4.41 eV, where ε is 0.24 + 16i across c and −0.24 + 17i along c."]}, "run_times": {"this_property": ["r²SCAN single point with independent-particle optics (8 atoms, 768 k-points, 66 empty bands, k·p interpolation between the k-points, spin-polarised): 47 min on 4 vCPUs (AMD EPYC)."]}}